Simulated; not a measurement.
{"formula": "La5PtIn2", "space_group": "Pbam", "property": "Bader charges", "method": {"name": "r²SCAN, with Bader's analysis of the density", "program": "our DFT code", "known_error": "In our tests on over 100 crystals, our DFT code's and VASP's mean charges of an element differed by 0.01 e in the median, and by about 0.3 e at most, in perchlorates, where our DFT code's match a calculation with all the electrons."}, "notes": ["Sites are numbered by element in the order of the structure's list, and are given only where an element's atoms differ by 0.05 e or more.", "A Bader charge is not an oxidation state: in a salt it's usually smaller, and in an alloy it also counts how the atoms share the space.", "Our own script averages the atoms' charges, and gives any maximum of the density on a bond between two like atoms of a non-metal or metalloid to those atoms.", "Electrons between the atoms, as in an electride, count as an atom's unless the density has a maximum there.", "The values leave out spin–orbit coupling."], "structure": {"cell": {"a": 8.066, "b": 12.935, "c": 4.994}, "sites": [["La", "2a", 0, 0, 0], ["La", "4g", 0.1333, 0.2953, 0], ["La", "4h", 0.1845, 0.5735, 0.5], ["Pt", "2c", 0, 0.5, 0], ["In", "4h", 0.0834, 0.8338, 0.5]], "relaxed_in": "r²SCAN", "starting_structure": "a calculated one from the Alexandria database"}, "values": {"mean_charges_e": {"La": 1.15, "Pt": -2.21, "In": -1.78}, "charges_of_unlike_sites_e": {"La1": 0.96, "La2": 1.23, "La3": 1.17}, "mean_basin_volumes_Å3": {"La": 27.8, "Pt": 37.6, "In": 42.0}}, "ground_state": {"method": "r²SCAN", "program": "our DFT code", "energy_above_hull_meV_per_atom": 23, "magnetic_order": "none"}, "run_times": {"this_property": ["Our DFT code, r²SCAN single point with Bader charges (16 atoms, 180 k-points): 24 s on 16 vCPUs (AMD EPYC)."]}}